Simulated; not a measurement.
{"formula": "Sr2Ac2S5", "space_group": "Cmce", "property": "relaxed structure and formation energy", "method": {"name": "r²SCAN+rVV10", "program": "dft", "known_error": "On compounds with a large volume per atom in our tests, it missed measured formation enthalpies by 0.06 eV per atom and volumes by 1.7% on average."}, "notes": ["A learned potential took the relaxation's first steps, and DFT finished it. No distortion of lower symmetry was looked for, except any that an order of spins or orbitals brings, so the crystal may be unstable against one.", "The values with spin–orbit coupling rest on a further run, with no atom moved. All the others leave it out.", "The hull is built from a list of measured and predicted phases of these elements, in the same method. Most of those were relaxed by a learned potential and then loosely by DFT, which in a few left the potential's cell as it was.", "A label such as S1 counts that element's sites, in the structure's order.", "The formation energy is relative to fcc Sr (ferromagnetic in r²SCAN+rVV10, unlike the real metal; the moments lower that metal by about 8 meV per Sr atom), fcc Ac and orthorhombic S₈.", "Our list of phases has no other structure of this formula, so none was compared.", "Actinium has no stable isotope, so this crystal is radioactive.", "The gap in r²SCAN+rVV10 is typically 20 to 30% too narrow, by our tests."], "values": {"formation_energy_eV_per_atom": -2.497, "energy_above_hull_meV_per_atom": 49, "cohesive_energy_eV_per_atom": 5.49, "band_gap_eV": 2.61, "gap_is_direct": true, "least_direct_gap_eV": 2.61, "density_g_per_cm3": 5.46, "volume_Å3_per_atom": 26.69, "magnetic_order": "none", "formation_energy_with_spin_orbit_eV_per_atom": -2.494, "band_gap_with_spin_orbit_eV": 2.55, "least_direct_gap_with_spin_orbit_eV": 2.56, "dimensions_of_bonding": 3, "is_polar": false, "nearest_neighbours_Å": {"Ac–S": 2.93, "Sr–S": 2.95}, "neighbours": {"Sr": "7 S at 2.95 to 3.25 Å", "Ac": "8 S (2 at 2.93, 2 at 3.05 and 4 at 3.21 Å) and 1 Ac at 3.63 Å", "S1": "2 Sr at 2.95 Å and 4 Ac at 3.05 Å", "S2": "3 Ac (1 at 2.93 and 2 at 3.21 Å) and 3 Sr (1 at 2.97, 1 at 3.19 and 1 at 3.25 Å)"}, "lowest_mixture_of_other_formulas": [{"formula": "SrAc2S4", "space_group": "I-42d", "share_of_atoms": 0.778, "formation_energy_eV_per_atom": -2.562, "structure_is_by_analogy": true}, {"formula": "SrS", "space_group": "Fm-3m", "share_of_atoms": 0.222, "formation_energy_eV_per_atom": -2.489, "structure_is_from": "the Materials Project"}], "energy_above_that_mixture_meV_per_atom": 49}, "structure": {"cell": {"a": 14.649, "b": 8.069, "c": 8.128}, "sites": [["Sr", "8d", 0.2011, 0, 0], ["Ac", "8f", 0, 0.1581, 0.3408], ["S", "4a", 0, 0, 0], ["S", "16g", 0.1351, 0.1552, 0.6509]], "relaxed_in": "r²SCAN+rVV10", "before_relaxation": {"source": "a calculated one from the Alexandria database", "space_group": "Cmce", "cell": {"a": 14.733, "b": 8.114, "c": 8.182}, "sites": [["Sr", "8d", 0.2011, 0, 0], ["Ac", "8f", 0, 0.1592, 0.3396], ["S", "4a", 0, 0, 0], ["S", "16g", 0.1343, 0.1544, 0.6502]]}}, "notes_on_the_results": {"notes": ["Through its 7 S, Sr shares faces with 4 Ac, edges with 4 Sr and 2 Ac, and corners with 5 Sr and 6 Ac. Through its 8 S, Ac shares faces with 4 Sr and 5 Ac, edges with 2 Sr, and corners with 6 Sr and 2 Ac.", "No moments survive from a start with parallel spins.", "The band gap is direct, at the zone-boundary point k = (1, 0, 0). Here k is in the reciprocal axes of the conventional cell."]}, "run_times": {"relaxation_and_ground_state": ["The learned potential PET-MAD, first guess at the structure, which DFT may not use (18 atoms): 9 s on 4 vCPUs (AMD EPYC).", "r²SCAN+rVV10 single point, 2 runs (18 atoms, 3×3×3 k-mesh): 37 s and 88 s (spin-polarised) on 4 vCPUs (Intel Xeon).", "r²SCAN+rVV10 single point (18 atoms, 90 k-points): 20 s on 16 vCPUs (Intel Xeon).", "r²SCAN+rVV10 relaxation (18 atoms, 3×3×3 k-mesh, 5 steps): 71 s on 16 vCPUs (Intel Xeon).", "r²SCAN+rVV10 single point with band energies, 2 runs (18 atoms, 3×3×3 k-mesh): 24 s (bands at 22 k-points) and 27 s (bands at 62 k-points) on 16 vCPUs (Intel Xeon).", "r²SCAN+rVV10+SOC single point with band energies (18 atoms, 3×3×3 k-mesh, bands at 11 k-points): 2.6 min on 16 vCPUs (Intel Xeon).", "Together these used 89 vCPU-minutes."]}}